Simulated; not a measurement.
{"formula": "PbO", "space_group": "P4/nmm", "property": "the electronic and static permittivities, Born charges and optical vibrations at Γ", "method": {"name": "the dielectric response, starting from the crystal as relaxed in BLYP", "program": "our DFT code", "run_in": "BLYP", "as_run": ["Our DFT code calculated the response to a field and the vibrations at Γ by perturbation theory in BLYP, for the relaxed crystal."], "by_quantity": ["birefringence: BLYP, of the electrons alone, at long wavelengths; in size", "refractive index: BLYP, of the electrons alone, at long wavelengths"], "in_general": "Perturbation theory gives the electronic permittivity and, except in most magnets, the Born charges. Where it can't take the ground state's functional, another stands in. Harmonic vibrations give the ions' part. Against measurements, r²SCAN's electronic permittivity was typically 5% off (HSE06's 2%), at worst 31% high or 66% low, and the top frequency 3%. Across 120 crystals, r²SCAN's static permittivity was typically 4% off below 20, and 21% above. Our DFT code gives the electrons' response and force constants. A repeat uses VASP. Our own scripts take slopes where runs give only forces or Berry phases, impose symmetry and sum rules, find the modes, and apply Gonze and Lee's formulas."}, "notes": ["Our DFT code calculated the response to a field and the vibrations at Γ by perturbation theory in BLYP, for the relaxed crystal."], "caution": "Some of these results are doubtful; see the notes after them.", "structure": {"origin_choice": 2, "cell": {"a": 4.126, "c": 11.361}, "sites": [["Pb", "2c", 0.25, 0.25, 0.105], ["O", "2a", 0.75, 0.25, 0]], "relaxed_in": "BLYP", "starting_structure": "a measured one from the Crystallography Open Database"}, "values": {"electronic_permittivity": 2.64, "static_permittivity": 7.3, "refractive_index": 1.624, "birefringence": 0.443, "lowest_optical_vibration_at_Γ_in_cm⁻¹": 74, "highest_vibration_at_Γ_without_the_longitudinal_shift_in_cm⁻¹": 431, "highest_vibration_at_Γ_with_the_longitudinal_shift_in_cm⁻¹": 438}, "notes_on_the_results": {"notes": ["Electronic permittivity ε∞, with the ions held: 3.09 in the plane of a and b and 1.73 along c, with a mean of 2.64. Well below the gap and above the vibrations, the mean gives a refractive index of 1.624, and the birefringence is 0.443, with the lower index for a field along c.", "Born charges in e, as means over directions: Pb +2.20 (principal values +0.58, +3.01 and +3.01), O −2.20 (principal values −3.01, −3.01 and −0.58).", "Static permittivity, with the ions free and the cell held: 10.0 in the plane of a and b and 1.79 along c, with a mean of 7.28. Of the 4.64 that the ions add to the mean, 4.62 comes from the vibration at 211 cm⁻¹ (kinetic energy 93% O). The polar vibrations' mean frequency, weighted by what each adds and taken over inverse squares, is 212 cm⁻¹.", "Optical vibrations at Γ, without the longitudinal shift, in cm⁻¹: 74 (×2), 133, 211* (×2), 312, 361 (×2), 431*. Those marked * are infrared-active. The lowest one's kinetic energy is 100% Pb, and the highest one's 93% O. With the field that a long polar wave brings, the highest frequency in any direction is 438 cm⁻¹."], "on_the_method": {"caveats": ["Its layers, chains or molecules are all but unbound in this functional, so its volume probably depends on where the relaxation stopped."]}}, "run_times": {"this_calculation": ["Our DFT code, BLYP DFPT Γ-point phonons, permittivity and Born charges with their ground state (4 atoms, 100 k-points, 400-point k-mesh for the field's response in a reduced basis, 1,176-point k-mesh for the sum of the electric susceptibility, cell with vacuum): 36 s on 4 vCPUs (AMD EPYC)."]}}